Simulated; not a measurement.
{"material": "amorphous SiO₂/largely crystalline HfO₂ with an oxide layer of 75% Pa and 25% B", "family": "dipole layers between amorphous silica and largely crystalline hafnia", "design": {"dopant": "B", "codopant": "Pa", "share": 75}, "added_cations_1e14_per_cm2": {"B": 1.81, "Pa": 5.44}, "method": "Learned potentials made this structure. NEP89 quenched the two films, and PET-MAD relaxed them, and then, with every mass set to 25 u, melted the middle of the stack at 5000 K, held it at 3200 K for 4.5 ps, cooled it to 1400 K in 9 ps and then to 100 K, and relaxed it. r²SCAN at 500 eV (PAW, Γ point, dipole correction) then relaxed it for up to 12 steps, towards 0.12 eV/Å. Atoms tagged 0 stayed where the potentials put them, and those tagged 2 moved as one body. The undoped stacks' and crystalline oxides' values were calculated beforehand in the DFT code, with the same PAW files. A threshold shift is the vacuum step of a blank, which is the same stack with a layer of HfO₂, less this stack's.", "check_against_measurements": "This method missed its check: for six elements, differences between mean shifts were 0.32 V off, where 0.25 was allowed and predicting no change gives 0.44. That supports a large change's direction, and not its size. The other quantities are unchecked. No measured shift was compared for B. No measured shift was compared for Pa.", "limits": "There is no silicon channel, gate metal or fixed charge, and the layer was put at the interface by hand. The potentials have no explicit long-range electrostatics. PET-MAD's energies favour large dipoles more than r²SCAN's do, so it probably exaggerates differences between layers. The slab's free faces can set its gap. The melt's height is fixed by an assumed volume for each oxide, which the added thickness mostly repeats.", "note": "This is one small glass. Its step scatters from glass to glass by 0.6 to 1.2 V, depending on the layer, so only the mean of many is a prediction. A state's shares are as the DFT code divides it among the atoms, and another division would give other shares.", "zero_of_the_shifts": "The blank only adds HfO₂ to HfO₂, which should shift nothing, yet its vacuum step lies 0.26 ± 0.05 V from that of the stack with no layer, for an unknown cause. So the zero of these shifts is unsure by about that much, and those from the blank were mostly more negative than the measured ones. This layer's mean shift is negative from the blank and positive from the stack with no layer, so the calculation doesn't show which way it moves a threshold.", "threshold_shift_of_all_cells_V": {"mean": -0.244, "standard_error": 0.064, "cells": 126, "mean_from_the_stack_with_no_layer": 0.022}, "r2SCAN": {"vacuum_step_hafnia_less_silica_eV": -1.094, "slab_gap_eV": 2.612, "highest_filled_state_shares": {"Si": 0.0, "O": 0.94, "Hf": 0.04, "Pa": 0.02, "B": 0.0}, "lowest_empty_state_shares": {"Si": 0.0, "O": 0.1, "Hf": 0.01, "Pa": 0.89, "B": 0.0}, "threshold_shift_V": -0.432, "largest_force_left_eV_per_angstrom": 0.604, "dopants": {"B": {"effective_coordination_number": 2.96, "oxygen_bond_angstrom": 1.387, "share_of_its_oxygens_on_Si": 0.0, "share_of_its_oxygens_on_Hf": 0.67}, "Pa": {"effective_coordination_number": 5.63, "oxygen_bond_angstrom": 2.202, "share_of_its_oxygens_on_Si": 0.25, "share_of_its_oxygens_on_Hf": 0.72}}, "Si_O_Si_bridges": 44, "oxygens_on_one_Si": 9, "O_O_bonds": 0}, "structure_from_the_learned_potentials": {"cell_angstrom": [10.5, 10.5, 30.0], "elements": "Si Si O O Si O Si O Si Si O O O O O O Si O O Si O O Si O O O O O Si O O O O Si O O Si Si O O Si O Si Si O O Si Si O O O O O O Si O O O O O O O Si O O Si O Si Si O O Si O O O Hf Hf O Hf Hf O Hf Hf O O O O O O Hf O O O O O O O O O Hf Hf O O O Hf Hf O O O Hf O O O O Hf O Hf O O Hf Hf O Hf Hf Hf Hf O O O O O Hf O Hf O O O O O Hf O O O Hf Pa O Pa O O O O O O Pa O Pa O O B O O O Pa O B O O Pa O O", "tags": "10101111000111100010000110110000000110011110001110101001110001100001000111221222111212212211122122212112111212222121112212112121112222112121112211111111111111111111111111", "positions_angstrom": [[0.198, 3.834, 12.304], [3.743, 7.962, 6.465], [10.075, 9.602, 13.336], [6.683, 7.696, 8.36], [8.561, 5.89, 12.234], [1.088, 7.644, 9.85], [5.965, 9.552, 12.408], [2.71, 5.604, 9.531], [7.82, 4.75, 7.518], [2.595, 2.684, 7.794], [5.491, 1.182, 6.631], [2.432, 0.721, 13.353], [2.352, 2.901, 15.0], [4.795, 8.513, 12.79], [5.952, 10.017, 10.836], [7.615, 5.301, 9.036], [2.109, 6.927, 8.774], [10.08, 1.79, 8.63], [5.917, 6.806, 10.692], [6.416, 6.373, 9.244], [4.412, 10.348, 8.593], [3.906, 3.559, 8.113], [4.159, 0.345, 7.057], [5.82, 0.298, 13.455], [4.508, 5.711, 12.708], [9.396, 4.462, 7.354], [3.046, 2.99, 12.551], [4.028, 1.145, 10.91], [6.806, 7.455, 6.748], [1.114, 6.364, 7.642], [6.284, 1.548, 9.128], [2.072, 2.208, 9.23], [2.573, 7.153, 5.612], [4.028, 4.717, 9.234], [5.128, 5.672, 8.581], [0.29, 3.394, 10.733], [9.955, 7.891, 9.944], [6.64, 1.864, 7.562], [7.368, 5.939, 6.492], [1.13, 4.887, 13.06], [2.777, 1.492, 11.869], [9.234, 4.429, 12.391], [8.952, 9.715, 12.147], [9.496, 8.738, 6.82], [3.752, 9.564, 6.165], [1.523, 3.654, 7.121], [1.495, 1.799, 14.228], [0.647, 2.044, 9.915], [4.848, 4.319, 10.615], [0.493, 5.216, 5.425], [7.094, 5.418, 16.872], [6.892, 3.44, 7.285], [4.983, 2.987, 14.426], [9.544, 8.254, 8.381], [1.056, 6.641, 6.05], [9.193, 6.731, 10.899], [9.565, 9.258, 10.732], [1.317, 1.115, 11.139], [3.296, 7.754, 8.029], [2.926, 1.389, 6.904], [8.011, 1.134, 7.165], [8.603, 0.798, 12.244], [3.563, 3.63, 14.071], [10.473, 7.84, 5.868], [5.292, 7.533, 6.132], [9.605, 1.288, 7.136], [10.063, 10.273, 6.755], [5.177, 0.546, 9.87], [0.107, 3.94, 6.417], [7.954, 8.522, 6.278], [10.096, 2.412, 6.028], [5.566, 5.464, 11.581], [8.476, 7.942, 17.584], [7.977, 2.53, 14.8], [1.816, 4.022, 22.758], [8.535, 0.521, 24.14], [8.331, 3.947, 16.441], [4.534, 7.526, 22.565], [3.288, 0.523, 24.15], [5.949, 2.272, 23.04], [5.218, 9.299, 20.922], [4.343, 0.761, 20.479], [9.785, 0.467, 20.331], [9.786, 4.025, 22.554], [0.492, 2.176, 20.924], [9.785, 0.524, 22.558], [4.584, 2.276, 24.516], [8.614, 3.535, 18.341], [4.534, 0.526, 22.562], [0.702, 5.773, 23.04], [0.793, 4.394, 18.72], [8.524, 2.237, 20.554], [6.755, 2.371, 17.003], [9.783, 7.524, 22.555], [1.815, 7.525, 22.76], [3.39, 7.778, 18.764], [9.833, 2.275, 24.514], [7.393, 9.274, 24.564], [7.392, 5.769, 24.569], [9.192, 1.119, 14.107], [5.949, 9.273, 23.042], [8.086, 10.266, 15.073], [4.265, 0.622, 16.244], [2.142, 2.273, 24.575], [9.845, 7.581, 20.461], [4.168, 7.103, 14.066], [2.017, 7.397, 13.947], [2.143, 9.274, 24.574], [2.948, 0.041, 19.046], [3.287, 7.523, 24.152], [7.064, 0.523, 22.748], [4.534, 4.03, 22.564], [1.814, 0.523, 22.762], [3.167, 5.912, 20.646], [0.702, 2.272, 23.043], [5.7, 0.401, 18.903], [7.245, 9.365, 18.671], [3.308, 2.434, 20.424], [9.834, 9.269, 24.514], [8.538, 7.519, 24.141], [6.9, 5.735, 18.848], [7.391, 2.27, 24.563], [7.061, 2.149, 19.132], [4.568, 7.427, 20.45], [0.701, 9.272, 23.043], [2.119, 5.928, 18.812], [7.065, 4.023, 22.75], [3.572, 4.694, 18.513], [8.56, 5.938, 19.897], [8.347, 0.537, 18.711], [7.061, 7.521, 22.756], [3.287, 4.023, 24.151], [9.833, 5.77, 24.511], [8.537, 4.02, 24.139], [0.508, 5.879, 20.91], [1.862, 9.808, 17.128], [4.584, 5.774, 24.526], [3.572, 8.51, 15.541], [2.141, 5.774, 24.571], [4.299, 4.126, 20.295], [8.432, 9.036, 20.296], [0.448, 9.25, 20.942], [4.586, 9.275, 24.52], [5.947, 5.77, 23.047], [7.924, 8.01, 15.235], [0.539, 0.874, 15.15], [6.069, 1.299, 15.329], [3.332, 5.128, 14.698], [6.329, 9.376, 16.778], [10.287, 8.234, 15.604], [0.106, 7.311, 18.542], [6.05, 3.959, 19.155], [6.105, 7.31, 14.863], [4.136, 9.381, 17.392], [9.596, 6.045, 16.705], [9.96, 3.934, 20.174], [1.914, 6.338, 16.74], [8.798, 6.706, 13.635], [1.716, 10.471, 18.363], [7.048, 5.279, 12.176], [0.311, 2.43, 13.236], [0.555, 0.432, 18.807], [1.39, 9.139, 14.9], [6.044, 7.599, 18.929], [9.629, 7.091, 17.591], [7.525, 8.939, 12.583], [5.771, 5.829, 20.838], [0.996, 5.479, 15.2], [10.177, 3.912, 15.536], [5.831, 2.126, 20.877]]}, "structure_after_r2SCAN": {"cell_angstrom": [10.5, 10.5, 30.0], "elements": "Si Si O O Si O Si O Si Si O O O O O O Si O O Si O O Si O O O O O Si O O O O Si O O Si Si O O Si O Si Si O O Si Si O O O O O O Si O O O O O O O Si O O Si O Si Si O O Si O O O Hf Hf O Hf Hf O Hf Hf O O O O O O Hf O O O O O O O O O Hf Hf O O O Hf Hf O O O Hf O O O O Hf O Hf O O Hf Hf O Hf Hf Hf Hf O O O O O Hf O Hf O O O O O Hf O O O Hf Pa O Pa O O O O O O Pa O Pa O O B O O O Pa O B O O Pa O O", "tags": "10101111000111100010000110110000000110011110001110101001110001100001000111221222111212212211122122212112111212222121112212112121112222112121112211111111111111111111111111", "positions_angstrom": [[0.327, 3.892, 12.306], [3.743, 7.962, 6.465], [10.011, 9.582, 13.291], [6.683, 7.696, 8.36], [8.515, 5.851, 12.183], [1.077, 7.623, 9.852], [5.892, 9.407, 12.226], [2.724, 5.615, 9.544], [7.82, 4.75, 7.518], [2.595, 2.684, 7.794], [5.491, 1.182, 6.631], [2.532, 0.752, 13.212], [2.48, 2.973, 14.75], [4.742, 8.29, 12.472], [5.967, 9.902, 10.677], [7.615, 5.301, 9.036], [2.109, 6.927, 8.774], [10.08, 1.79, 8.63], [5.919, 6.667, 10.742], [6.416, 6.373, 9.244], [4.412, 10.348, 8.593], [3.906, 3.559, 8.113], [4.159, 0.345, 7.057], [5.616, 0.168, 13.212], [4.463, 5.348, 12.721], [9.396, 4.462, 7.354], [2.993, 3.057, 12.264], [4.062, 1.117, 10.851], [6.806, 7.455, 6.748], [1.114, 6.364, 7.642], [6.284, 1.548, 9.128], [2.072, 2.208, 9.23], [2.573, 7.153, 5.612], [4.028, 4.717, 9.234], [5.128, 5.672, 8.581], [0.33, 3.438, 10.724], [9.943, 7.864, 9.932], [6.64, 1.864, 7.562], [7.368, 5.939, 6.492], [1.269, 4.848, 13.174], [2.774, 1.501, 11.732], [9.378, 4.526, 12.451], [8.891, 9.699, 12.095], [9.496, 8.738, 6.82], [3.752, 9.564, 6.165], [1.523, 3.654, 7.121], [1.611, 1.791, 14.101], [0.636, 2.062, 9.908], [4.869, 4.202, 10.544], [0.493, 5.216, 5.425], [7.226, 5.739, 16.252], [6.892, 3.44, 7.285], [5.008, 3.083, 14.017], [9.544, 8.254, 8.381], [1.056, 6.641, 6.05], [9.146, 6.703, 10.864], [9.548, 9.22, 10.712], [1.288, 1.065, 11.067], [3.296, 7.754, 8.029], [2.926, 1.389, 6.904], [8.011, 1.134, 7.165], [8.632, 0.799, 12.117], [3.636, 3.889, 13.652], [10.473, 7.84, 5.868], [5.292, 7.533, 6.132], [9.605, 1.288, 7.136], [10.063, 10.273, 6.755], [5.197, 0.528, 9.834], [0.107, 3.94, 6.417], [7.954, 8.522, 6.278], [10.096, 2.412, 6.028], [5.586, 5.269, 11.558], [8.465, 7.674, 17.546], [7.943, 2.678, 14.272], [2.009, 4.193, 22.22], [8.729, 0.692, 23.602], [8.243, 4.043, 15.912], [4.727, 7.698, 22.027], [3.482, 0.694, 23.612], [6.143, 2.443, 22.502], [5.655, 9.429, 20.276], [4.393, 0.995, 19.976], [9.855, 0.647, 19.848], [9.98, 4.196, 22.016], [0.604, 2.404, 20.371], [9.978, 0.695, 22.02], [4.778, 2.447, 23.978], [8.533, 4.014, 17.914], [4.728, 0.698, 22.024], [0.896, 5.944, 22.502], [0.826, 4.671, 17.994], [8.669, 2.486, 19.975], [6.929, 2.557, 16.546], [9.977, 7.695, 22.017], [2.008, 7.696, 22.222], [3.456, 7.979, 18.431], [10.026, 2.446, 23.976], [7.586, 9.445, 24.026], [7.585, 5.94, 24.031], [9.26, 1.188, 13.96], [6.143, 9.444, 22.504], [7.864, 10.576, 14.835], [4.361, 0.692, 15.91], [2.335, 2.444, 24.038], [9.902, 7.775, 19.957], [3.938, 7.122, 13.883], [1.822, 7.42, 13.748], [2.336, 9.445, 24.037], [2.994, 0.159, 18.664], [3.48, 7.694, 23.614], [7.258, 0.694, 22.21], [4.728, 4.201, 22.026], [2.008, 0.694, 22.224], [3.364, 6.063, 20.257], [0.895, 2.444, 22.506], [5.684, 0.654, 18.397], [7.084, 9.533, 18.607], [3.403, 2.624, 19.939], [10.027, 9.44, 23.976], [8.732, 7.69, 23.603], [7.173, 5.869, 18.382], [7.584, 2.442, 24.025], [7.135, 2.378, 18.627], [4.744, 7.526, 19.973], [0.894, 9.443, 22.505], [2.166, 6.224, 18.53], [7.258, 4.194, 22.212], [3.476, 4.849, 18.091], [8.716, 6.001, 19.68], [8.302, 0.64, 18.372], [7.254, 7.692, 22.218], [3.48, 4.194, 23.613], [10.027, 5.941, 23.973], [8.731, 4.191, 23.601], [0.738, 6.046, 20.318], [1.907, 9.816, 16.831], [4.778, 5.945, 23.988], [3.419, 8.739, 15.087], [2.335, 5.945, 24.033], [4.432, 4.308, 19.774], [8.543, 9.249, 19.979], [0.577, 9.41, 20.4], [4.78, 9.446, 23.983], [6.141, 5.942, 22.51], [7.692, 7.897, 15.225], [0.64, 0.852, 14.99], [6.111, 1.439, 14.836], [3.361, 5.2, 14.703], [6.42, 9.337, 16.599], [9.848, 8.574, 15.688], [0.264, 7.466, 18.104], [6.061, 4.187, 18.528], [5.794, 7.429, 14.762], [4.188, 9.478, 16.94], [9.819, 6.19, 16.219], [10.103, 4.143, 19.639], [2.045, 6.663, 16.428], [8.491, 6.717, 13.57], [1.768, 10.578, 17.996], [7.079, 5.039, 12.093], [0.392, 2.434, 13.135], [0.607, 0.638, 18.317], [1.144, 9.0, 14.817], [6.1, 7.609, 18.454], [9.777, 7.21, 17.165], [7.47, 8.92, 12.507], [5.965, 5.932, 20.344], [1.187, 5.076, 15.498], [10.181, 3.646, 15.468], [5.939, 2.351, 20.345]]}, "run_times": ["melt and quench of 2 cells with the learned potential PET-MAD, 64 runs (170 atoms): 2,174 to 5,826 s each on 4 vCPUs (AMD EPYC, Intel Xeon).", "r²SCAN relaxation, 128 runs (170 atoms): 224 to 2,794 s each on 16 vCPUs (AMD EPYC, Intel Xeon).", "HSE06 single point, 4 runs (170 atoms): 547 to 1,471 s each on 16 vCPUs (AMD EPYC, Intel Xeon)."]}